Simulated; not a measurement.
{"formula": "GaAl3N4", "space_group": "Pmn2_1", "property": "second-order optical susceptibility", "method": {"name": "r²SCAN perturbation theory to third order, for the electrons at low frequency with the ions held", "program": "The DFT code for the response for the crystal's structure, with our own scripts for the figures over directions", "known_error": "In our tests on 17 crystals with gaps over 1.5 eV in r²SCAN, a main entry was typically 15% from the one measured with infrared light and at worst 3 times it, in NaNO₂, and small entries were far rougher."}, "notes": ["The response has local fields but no excitons, and keeps r²SCAN's own gap, which is about 4.2 eV on its k-mesh, though a mesh can miss the band edges.", "d is half of χ⁽²⁾, in Voigt's notation with x, y and z along a, b and c. Symmetry, and Kleinman's at low frequency, gives the entries that aren't listed, and all change sign in the inverted crystal.", "A powder's d is Kurtz and Perry's root mean square over orientations, which ignores phase matching. The largest d is a size, without its sign.", "Miller's ratio is the powder's d over the cube of the mean linear susceptibility.", "The remaining notes are on the crystal's structure and ground state.", "The gap in r²SCAN is typically 20 to 30% too narrow, by our tests."], "values": {"powder_d_pm_per_V": 1.01, "largest_d_with_pump_and_harmonic_polarised_alike_pm_per_V": 1.6, "light_polarised_for_that_d": "along c", "d_pm_per_V": {"d33": -1.6, "d31": -0.6, "d32": -0.57}, "refractive_indices_for_light_polarised": {"along a": 2.11, "along b": 2.107, "along c": 2.148}, "miller_ratio_pm_per_V": 0.024}, "structure": {"cell": {"a": 6.248, "b": 5.41, "c": 5.039}, "sites": [["Ga", "2a", 0, 0.1661, 0], ["Al", "2a", 0, 0.8314, 0.4996], ["Al", "4b", 0.2499, 0.3339, 0.4995], ["N", "2a", 0, 0.1651, 0.3899], ["N", "2a", 0, 0.8248, 0.876], ["N", "4b", 0.2444, 0.6631, 0.3758]], "relaxed_in": "r²SCAN", "starting_structure": "a calculated one from the Alexandria database"}, "ground_state": {"method": "r²SCAN", "program": "dft", "energy_above_hull_meV_per_atom": 2, "magnetic_order": "none"}, "notes_on_the_results": {"notes": ["The structure was relaxed with older ones."]}, "run_times": {"this_property": ["r²SCAN DFPT Raman tensors and χ⁽²⁾ with their ground state (16 atoms, 3×3×3 k-mesh, further k-points of its own for the field's response): 81 s on 16 vCPUs (Intel Xeon)."]}}